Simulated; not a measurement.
{"material": "amorphous Bi₆₇W₃₃ oxide", "nominal_atomic_percent": {"Bi": 22.37, "O": 66.61, "W": 11.02}, "how_its_cells_were_made": "The learned potential PET-MAD-S 1.6 cooled 6 melts of about 100 atoms (starting temperature 4000 to 4400 K) at 88 to 98 K/ps, with its pressure corrected to DFT's, to 45% of their starting temperature, and then to 300 K in a few ps. VASP, in r²SCAN+rVV10 without spin, then relaxed each glass's atoms and volume at 0 K. Springs kept the hot anions from pairing. So fast a quench leaves more disorder than a real glass has, and the composition may really crystallise or unmix.", "cell": "Number 6 of 6. One cell's values scatter about the glass's.", "atoms_in_the_cell": {"Bi": 24, "O": 69, "W": 11}, "structure": {"method": "A learned potential's quench, last relaxed in r²SCAN+rVV10 by our DFT code.", "cubic_cell_side_angstrom": 11.821, "positions_angstrom": {"Bi": [[6.26, 4.06, 0.2], [10.05, 5.26, 2.97], [3.59, 1.99, 11.6], [11.41, 7.64, 11.5], [7.91, 0.58, 7.32], [10.05, 10.55, 3.39], [8.38, 6.74, 6.82], [4.76, 7.47, 11.63], [3.12, 5.43, 9.44], [8.06, 1.71, 1.96], [4.26, 0.44, 6.55], [10.66, 3.16, 6.26], [11.54, 2.24, 2.55], [4.23, 10.53, 1.38], [7.55, 10.18, 0.64], [1.63, 8.13, 2.81], [6.53, 6.78, 2.66], [4.41, 2.27, 3.14], [0.11, 6.27, 8.26], [2.6, 3.66, 5.89], [5.71, 3.26, 7.98], [11.67, 11.29, 7.1], [2.36, 8.6, 7.03], [9.81, 0.84, 10.4]], "O": [[0.18, 0.67, 0.25], [6.43, 8.12, 0.92], [1.43, 8.08, 5.2], [8.44, 1.64, 9.07], [8.8, 9.39, 10.77], [9.7, 3.36, 2.24], [5.26, 9.69, 10.71], [6.18, 4.45, 3.7], [7.19, 10.73, 9.09], [9.71, 2.89, 11.15], [4.77, 2.6, 6.08], [0.65, 6.8, 1.28], [6.73, 7.13, 5.53], [0.99, 7.1, 10.07], [7.51, 2.64, 6.68], [11.0, 6.26, 5.84], [11.71, 1.77, 8.88], [0.26, 10.37, 10.18], [2.2, 6.5, 7.64], [2.03, 1.76, 7.01], [5.06, 6.28, 8.04], [9.9, 7.79, 8.94], [9.37, 8.25, 5.81], [7.68, 4.86, 10.17], [2.44, 1.74, 4.3], [5.34, 2.34, 1.15], [8.73, 4.48, 4.78], [2.59, 1.54, 9.6], [3.34, 3.82, 7.98], [8.19, 10.84, 4.51], [9.76, 0.81, 2.81], [5.86, 9.43, 3.66], [11.16, 10.03, 5.53], [11.24, 8.05, 3.65], [7.5, 8.33, 8.06], [7.15, 2.02, 4.2], [4.16, 10.66, 8.44], [4.64, 0.18, 4.22], [2.84, 3.55, 1.93], [6.39, 4.78, 6.39], [0.68, 3.88, 7.18], [4.68, 3.72, 10.65], [3.51, 8.44, 1.14], [5.33, 5.72, 1.15], [5.09, 0.56, 10.82], [10.3, 5.7, 11.12], [8.97, 9.48, 1.9], [0.28, 4.29, 1.56], [10.55, 0.99, 6.27], [5.78, 0.95, 8.19], [0.44, 9.68, 1.08], [2.73, 11.03, 11.66], [2.72, 5.57, 0.06], [2.91, 10.19, 3.01], [4.06, 5.52, 5.37], [9.75, 10.55, 8.19], [8.51, 0.41, 0.22], [9.98, 4.42, 8.61], [2.38, 6.03, 3.03], [8.28, 5.88, 2.02], [1.4, 4.09, 9.7], [6.13, 11.18, 6.04], [3.26, 0.71, 2.09], [0.09, 8.29, 7.33], [4.27, 8.16, 6.09], [6.69, 11.77, 2.48], [2.16, 11.06, 5.5], [11.58, 3.32, 4.39], [0.62, 11.73, 3.28]], "W": [[7.13, 3.66, 5.0], [9.41, 4.43, 10.26], [1.46, 2.55, 8.63], [8.82, 9.2, 8.99], [6.41, 10.99, 4.19], [0.92, 10.92, 11.71], [2.28, 11.77, 3.85], [5.44, 11.08, 9.58], [11.25, 8.03, 5.49], [1.92, 5.07, 1.57], [5.12, 6.58, 6.29]]}}, "density": {"method": "The volume that VASP's r²SCAN+rVV10 gave after the learned potential's quench.", "known_error": "It was 4% from the measured density (root mean square) in 45 oxide glasses and dense films.", "g_per_cm3": 8.18}, "thermal_conductivity": {"method": "Calculated by the harmonic theory of Allen and Feldman, in r²SCAN+rVV10 without spin, by our plane-wave PAW DFT code. That relaxed the cell's atoms again at its volume, to 0.003 eV/Å, and found its force constants by perturbation theory, at 500 eV and Γ. They were interpolated to 4×4×4 wavevectors, with the long-ranged forces of the Born charges. A mode's diffusivity sums its couplings to the others by the heat flux, and we gave that sum's delta function a Gaussian's standard deviation of 0.85 meV, which is four spacings of the lower half of the modes. The modes have Bose–Einstein statistics, and the structure is frozen at every temperature. Anharmonicity, the long free paths of sound waves, any electrons' heat and a film's interfaces are left out.", "known_error": "It usually reads low, and it failed its check on films. For about 55 bulk oxide glasses at room temperature, it gave a median 0.8 of the measured value, and 0.65 to 1.1 for eight in ten. About a quarter of those were measured as diffusivities, which we multiplied by our own heat capacities. For 19 oxide and nitride films the median was 0.8 too, but that range was 0.5 to 1.6, and it predicted the changes between one laboratory's films no better than assuming none. In–Zn and In–Ga–Zn oxides read 0.45 to 0.75, and no oxide of Hf or Zr could be checked. Other temperatures are nearly unchecked, and the cold values can be much lower still, as Si₃N₄'s was at 100 K.", "cautions": ["Some of these results are doubtful; see the notes after them."], "at_300_k_w_per_m_k": 0.438, "along_x_y_and_z_at_300_k_w_per_m_k": [0.416, 0.453, 0.447], "by_temperature_w_per_m_k": {"100 K": 0.254, "150 K": 0.322, "200 K": 0.373, "250 K": 0.411, "300 K": 0.438, "400 K": 0.474, "500 K": 0.495, "600 K": 0.507}, "notes_on_the_results": {"cautions": ["In this cell, some interpolated modes away from Γ are imaginary, and are left out."]}}, "dielectric_response": {"method": "Perturbation theory in r²SCAN+rVV10 by our DFT code, on a shifted 2×2×2 mesh, with the ions' part from the harmonic modes at Γ. One soft mode can dominate that part in a cell.", "known_error": "These weren't themselves checked against measurements. In 356 oxide cells both constants were a median 2% above those of a method in VASP, whose static constant erred by about 25% against measured oxides. That one was 1.6 to 1.8 times too high for five of nine films with much La or Zr, and only 0.4 to 0.6 of the four highest measured constants, those of Nb₂O₅, SrTa₂O₆, LaLuO₃ and a bismuth borate.", "electronic_dielectric_constant": 4.89, "static_dielectric_constant": 27.3, "mean_born_charges_e": {"Bi": 4.3, "O": -2.38, "W": 5.57}}, "run_times": ["r²SCAN+rVV10 relaxation, perturbation theory with a field and Allen–Feldman sums in our DFT code (104 atoms): 907 s on 16 vCPUs (AMD EPYC)."]}